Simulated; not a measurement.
{"formula": "CuPdSe2", "space_group": "Pmna", "property": "Bader charges", "method": {"name": "r²SCAN, with Bader's analysis of the density", "program": "our DFT code", "known_error": "In our tests on over 100 crystals, our DFT code's and VASP's mean charges of an element differed by 0.01 e in the median, and by about 0.3 e at most, in perchlorates, where our DFT code's match a calculation with all the electrons."}, "notes": ["A Bader charge is not an oxidation state: in a salt it's usually smaller, and in an alloy it also counts how the atoms share the space.", "Our own script averages the atoms' charges, and gives any maximum of the density on a bond between two like atoms of a non-metal or metalloid to those atoms.", "Electrons between the atoms, as in an electride, count as an atom's unless the density has a maximum there."], "structure": {"cell": {"a": 6.358, "b": 5.075, "c": 5.304}, "sites": [["Cu", "2a", 0, 0, 0], ["Pd", "2c", 0.5, 0.5, 0], ["Se", "4g", 0.25, 0.2423, 0.25]], "relaxed_in": "r²SCAN", "starting_structure": "a calculated one, made by putting other elements into a structure from the Materials Project or the Crystallography Open Database and relaxing it with the learned potential PET-OMat"}, "values": {"mean_charges_e": {"Cu": 0.51, "Pd": 0.17, "Se": -0.34}, "mean_basin_volumes_Å3": {"Cu": 15.3, "Pd": 21.7, "Se": 24.3}}, "ground_state": {"method": "r²SCAN", "program": "our DFT code", "energy_above_hull_meV_per_atom": 35, "magnetic_order": "none"}, "run_times": {"this_property": ["Our DFT code, r²SCAN single point with Bader charges (8 atoms, 504 k-points): 28 s on 4 vCPUs (AMD EPYC)."]}}